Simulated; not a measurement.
{"formula": "Y3Mg3IrCuZn", "space_group": "P-6", "property": "electric field gradients and quadrupole couplings", "method": {"name": "r²SCAN", "program": "dft", "known_error": "These runs use's own PAW data, which differ from the ground state's."}, "notes": ["The gradients are for atoms at rest. Vzz is the tensor's principal value of largest size. A coupling is the size of eQVzz/h, for the isotope's tabulated quadrupole moment Q (Stone, IAEA, INDC(NDS)-0833, 2021).", "Spin–orbit coupling is left out, which can move the gradients at and beside Ir. In our tests it moved some heavy elements' by next to nothing, and Bi's in Bi₂Se₃ by over half."], "caution": "Some of these results are doubtful; see the notes after them.", "values": {"sites": {"Y": {"Vzz_1e21_V_per_m2": 4.46, "asymmetry": 0.38}, "Mg": {"Vzz_1e21_V_per_m2": -0.4, "asymmetry": 0.56, "isotope": "25Mg", "quadrupole_coupling_size_MHz": 1.92, "highest_NQR_line_MHz": 0.545}, "Ir": {"Vzz_1e21_V_per_m2": 27.9, "asymmetry": 0.0, "Vzz_axis": "along c", "isotope": "191Ir", "quadrupole_coupling_size_MHz": 551, "highest_NQR_line_MHz": 276}, "Cu": {"Vzz_1e21_V_per_m2": 0.91, "asymmetry": 0.0, "isotope": "63Cu", "quadrupole_coupling_size_MHz": 4.85, "highest_NQR_line_MHz": 2.42}, "Zn": {"Vzz_1e21_V_per_m2": 2.52, "asymmetry": 0.0, "isotope": "67Zn", "quadrupole_coupling_size_MHz": 7.44, "highest_NQR_line_MHz": 2.23}}}, "structure": {"cell": {"a": 7.552, "c": 3.935}, "sites": [["Y", "3j", 0.3103, 0.0689, 0], ["Mg", "3k", 0.0887, 0.6639, 0.5], ["Ir", "1b", 0, 0, 0.5], ["Cu", "1c", "1/3", "2/3", 0], ["Zn", "1f", "2/3", "1/3", 0.5]], "relaxed_in": "r²SCAN", "starting_structure": "a calculated one from the Open Quantum Materials Database"}, "ground_state": {"method": "r²SCAN", "program": "dft", "energy_above_hull_meV_per_atom": 0, "magnetic_order": "none"}, "notes_on_the_results": {"notes": ["By Löwdin's projections in the DFT code, Ir's d orbitals hold 8.29 electrons, and dxy + dx²−y² − (dxz + dyz)/2 − dz² is +0.05, with z along the axis of Vzz. These counts move charge from anions to cations, so they compare only between sites with like neighbours, and to about 0.03 electron. A positive imbalance makes Vzz more positive, but uneven p orbitals, which aren't counted, often outweigh it.", "The gradient at Ir is less sure than the known error says.", "At Y, Mg, Cu and Zn, a coarser mesh of k-points may change the gradient by up to a quarter, or by 0.04 × 10²¹ V/m² where it is small."]}, "run_times": {"this_property": ["r²SCAN single point with electric field gradients (9 atoms, 2,541 k-points): 2.5 min on 4 vCPUs (Intel Xeon).", "r²SCAN single point with electric field gradients on a coarser k-mesh as a check (9 atoms, 1,200 k-points): 2.1 min on 4 vCPUs (Intel Xeon).", "r²SCAN single point (9 atoms, 637 k-points): 38 s on 4 vCPUs (AMD EPYC).", "Together these used 21 vCPU-minutes."]}}